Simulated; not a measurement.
{"formula": "MgCrF5", "space_group": "P2_1/c", "property": "magnetic ground state among collinear orders", "method": {"name": "r²SCAN+U (U = 1 eV on Cr)", "program": "dft", "known_error": "On oxides and halides with a U in our tests, it told rightly whether a magnet has a net moment or is an antiferromagnet in 158 of 184, missed measured ordered moments by 0.3 μB on average, and gave an order to 10 of 11 that really have none. Its competing phases and elements may have used any of our builds. Put on one zero, their energies agreed within 0.13 meV per atom in nine of ten, but about one magnetic run in fifty ended in another state."}, "notes": ["The moments are spins alone, and a site's is that within a sphere whose radius is about 0.4 of its atom's shortest bond.", "In our tests on five chlorides and bromides, the gap in r²SCAN with a U was up to 1.5 eV too narrow. We have tested no fluoride, whose gap may be several eV too narrow."], "caution": "Some of these results are doubtful; see the notes after them.", "values": {"magnetic_order": "ferromagnetic", "kind_of_order_is_decided_in_this_method": false, "net_moment_μB_per_formula_unit": 3.0, "magnetisation_T": 0.42, "site_moments_μB": {"Cr": 2.36}, "list_of_orders": [{"order": "parallel spins", "energy_meV_per_magnetic_atom": 0}, {"order": "spins opposed in none of the Cr–Cr pairs at 3.64 Å, none at 5.03 Å and half at 5.12 Å", "energy_meV_per_magnetic_atom": 0.1}, {"order": "spins opposed in none of the Cr–Cr pairs at 3.64 Å, none at 5.03 Å and all at 5.12 Å", "energy_meV_per_magnetic_atom": 0.1}, {"order": "spins opposed in none of the Cr–Cr pairs at 3.64 Å, all at 5.03 Å and none at 5.12 Å", "energy_meV_per_magnetic_atom": 0.2}, {"order": "spins opposed in all of the Cr–Cr pairs at 3.64 Å, none at 5.03 Å and none at 5.12 Å", "energy_meV_per_magnetic_atom": 3.2}]}, "structure": {"cell": {"a": 5.025, "b": 9.589, "c": 7.275, "beta": 109.16}, "sites": [["Mg", "4e", 0.0214, 0.0099, 0.2287], ["Cr", "4e", 0.399, 0.2425, 0.6233], ["F", "4e", 0.0931, 0.1174, 0.5986], ["F", "4e", 0.1467, 0.1068, 0.0114], ["F", "4e", 0.2857, 0.6402, 0.3391], ["F", "4e", 0.3582, 0.1821, 0.3615], ["F", "4e", 0.3649, 0.593, 0.7719]], "relaxed_in": "r²SCAN+U (U = 1 eV on Cr)", "starting_structure": "a guess, made by putting other elements into a known structure and scaling its cell"}, "ground_state": {"method": "r²SCAN+U", "program": "dft", "energy_above_hull_meV_per_atom": 55}, "notes_on_the_results": {"notes": ["By their coarse meshes of k-points, the list's energies can be several meV off.", "Another structure of this formula, one built by analogy with a form of BaCrF₅, in space group P2_12_12_1, lies 12 meV per atom below the crystal.", "The magnetic order is undecided, since the lowest states are too close to rank with confidence. One of them has opposed spins and no net moment, and the values are for another.", "This is the lowest state found from 16 collinear starts. The list's distances and energies, per Cr, are from rougher runs with fewer k-points, on the structure relaxed from parallel spins. The gap depends on the order: in r²SCAN+U and on the same k-points, another state, with opposed spins and no net moment, has a gap that is 0.10 eV wider. In the rougher runs, an opposed order at +1.7 meV per Cr has a gap in r²SCAN+U that is 0.32 eV wider than parallel spins'. The list leaves out further states, from +0.2 up."]}}